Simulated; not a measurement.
{"formula": "Sr2ScVO6", "space_group": "Fm-3m", "property": "electronic permittivity and Born charges", "method": {"name": "HSE06 perturbation theory, with the ions held, on the structure from r²SCAN", "program": "dft", "known_error": "In our tests of HSE06 on 19 crystals without moments, the electronic permittivity was typically 2% from the measured one, and at worst 35% too low."}, "notes": ["The indices and the reflectance, at normal incidence, hold well below the gap and above the vibrations, and the polarisability is by Clausius and Mossotti's relation.", "Tensors have x along a and y in the plane of a and b, and a Born tensor is that of the atom at its site's listed position, with a row for each direction of the field.", "The remaining notes are on the crystal's structure and ground state.", "The gap in r²SCAN is typically 20 to 30% too narrow, by our tests."], "caution": "Some of these results are doubtful; see the notes after them.", "values": {"electronic_permittivity": 5.06, "refractive_index": 2.25, "principal_refractive_indices": [2.25, 2.25, 2.25], "birefringence": 0.0, "reflectance_below_the_gap": 0.148, "electronic_polarisability_Å3_per_formula_unit": 16.8, "electronic_permittivity_tensor": [[5.06, 0, 0], [0, 5.06, 0], [0, 0, 5.06]], "born_charges_e": [{"site": "Sr", "mean": 2.54}, {"site": "Sc", "mean": 5.46}, {"site": "V", "mean": 7.64}, {"site": "O", "mean": -3.03, "tensor": [[-5.27, 0, 0], [0, -1.91, 0], [0, 0, -1.91]]}]}, "structure": {"cell": {"a": 7.877}, "sites": [["Sr", "8c", 0.25, 0.25, 0.25], ["Sc", "4a", 0, 0, 0], ["V", "4b", 0.5, 0.5, 0.5], ["O", "24e", 0.2624, 0, 0]], "relaxed_in": "r²SCAN", "starting_structure": "a calculated one from the Alexandria database"}, "ground_state": {"method": "r²SCAN", "program": "dft", "energy_above_hull_meV_per_atom": 66, "magnetic_order": "none"}, "notes_on_the_results": {"notes": ["The structure's stability wasn't tested in HSE06. In r²SCAN a vibration at Γ is imaginary, at 98i cm⁻¹."]}, "run_times": {"this_property": ["HSE06 single point (10 atoms, 4×4×4 k-mesh): 10 s on 16 vCPUs (Intel Xeon).", "HSE06 DFPT permittivity and Born charges with their ground state (10 atoms, 4×4×4 k-mesh, further k-points of its own for the field's response): 44 s on 16 vCPUs (Intel Xeon).", "Together these used 14 vCPU-minutes."]}}